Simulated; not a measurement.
{"formula": "Sr3Mn2RhO9", "space_group": "P-3m1", "property": "relaxed structure and formation energy", "method": {"name": "r²SCAN+U (U = 1.7 eV on Mn)", "program": "dft", "known_error": "On oxides and halides with a U in our tests, it missed measured formation enthalpies by 0.03 eV per atom and volumes by 1% on average. Its competing phases and elements may have used one too. Put on one zero, their energies agreed within 0.13 meV per atom in nine of ten, but about one magnetic run in fifty ended in another state."}, "notes": ["A learned potential took the relaxation's first steps, and DFT finished it. No distortion of lower symmetry was looked for, except any that an order of spins or orbitals brings, so the crystal may be unstable against one.", "The hull is built from a list of measured and predicted phases of these elements, in the same method. Most of those were relaxed by a learned potential and then loosely by DFT, which in a few left the potential's cell as it was.", "The energies of the metals with a U, and of O₂, F₂ and Cl₂, each have a shift that is fitted to measured formation enthalpies.", "The states at the Fermi level are averaged over about 0.1 eV.", "A label such as Sr1 counts that element's sites, in the structure's order.", "The formation energy is relative to fcc Sr (ferromagnetic in r²SCAN, unlike the real metal; the moments lower that metal by about 8 meV per Sr atom), Mn's fitted energy, fcc Rh and O₂'s fitted energy.", "Our list of phases has no other structure of this formula, so none was compared.", "The calculation leaves out spin–orbit coupling, which is strong on Rh, and can change or remove the moments, and with them the order and any gap.", "r²SCAN+U can choose the wrong magnetic order, or give one to a crystal that really has none."], "caution": "Some of these results are doubtful; see the notes after them.", "structure": {"cell": {"a": 5.45, "c": 6.689}, "sites": [["Sr", "1a", 0, 0, 0], ["Sr", "2d", "1/3", "2/3", 0.3311], ["Mn", "2d", "1/3", "2/3", 0.8385], ["Rh", "1b", 0, 0, 0.5], ["O", "3e", 0.5, 0, 0], ["O", "6i", 0.1699, 0.8301, 0.6702]], "relaxed_in": "r²SCAN+U (U = 1.7 eV on Mn)", "before_relaxation": {"source": "a calculated one from the Alexandria database", "space_group": "P-3m1", "cell": {"a": 5.568, "c": 6.842}, "sites": [["Sr", "1a", 0, 0, 0], ["Sr", "2d", "1/3", "2/3", 0.33], ["Mn", "2d", "1/3", "2/3", 0.8415], ["Rh", "1b", 0, 0, 0.5], ["O", "3e", 0.5, 0, 0], ["O", "6i", 0.1681, 0.8319, 0.6664]]}}, "values": {"formation_energy_eV_per_atom": -2.292, "energy_above_hull_meV_per_atom": 56, "band_gap_eV": 0.0, "states_at_fermi_level_per_eV_per_atom": 0.25, "unenhanced_sommerfeld_coefficient_mJ_per_K2_per_mol_of_atoms": 0.59, "density_g_per_cm3": 5.98, "volume_Å3_per_atom": 11.47, "magnetic_order": "ferromagnetic", "kind_of_order_is_decided_in_this_method": true, "net_moment_μB_per_formula_unit": 7.92, "dimensions_of_bonding": 3, "is_polar": false, "nearest_neighbours_Å": {"Mn–O": 1.91, "Rh–O": 1.97, "Sr–O": 2.72}, "neighbours": {"Sr1": "12 O at 2.73 Å [SrO₁₂ cuboctahedron]", "Sr2": "12 O (3 at 2.72, 6 at 2.73 and 3 at 2.74 Å) [SrO₁₂ cuboctahedron]", "Mn": "6 O at 1.91 Å [MnO₆ octahedron]", "Rh": "6 O at 1.97 Å [RhO₆ octahedron]", "O1": "2 Mn at 1.91 Å (180° apart) and 4 Sr (2 at 2.72 and 2 at 2.73 Å)", "O2": "1 Mn at 1.91 Å, 1 Rh at 1.97 Å (Mn–O–Rh 179°) and 4 Sr (3 at 2.73 and 1 at 2.74 Å)"}, "shortest_distances_of_other_pairs_Å": {"Sr–Mn": 3.29, "Sr–Rh": 3.34, "Mn–Mn": 3.82, "Sr–Sr": 3.85, "Mn–Rh": 3.88}, "lowest_mixture_of_other_formulas": [{"formula": "SrMnO3", "space_group": "C222_1", "share_of_atoms": 0.667, "formation_energy_eV_per_atom": -2.551, "structure_is_from": "the Materials Project"}, {"formula": "SrRhO3", "space_group": "Cmcm", "share_of_atoms": 0.333, "formation_energy_eV_per_atom": -1.942, "structure_is_by_analogy": true}], "energy_above_that_mixture_meV_per_atom": 56}, "notes_on_the_results": {"notes": ["Through its 12 O, Sr1 shares faces with 6 Sr, 6 Mn and 2 Rh, and corners with 12 Sr. Through its 12 O, Sr2 shares faces with 6 Sr, 5 Mn and 3 Rh, and corners with 12 Sr. Through its 6 O, Mn shares faces with 8 Sr, and corners with 3 Mn (Mn–O–Mn 180°) and 3 Rh. Through its 6 O, Rh shares faces with 8 Sr, and corners with 6 Mn.", "Occupations of the d shells' natural orbitals, out of 1 for each spin, with U = 1.7 eV on Mn: Mn, majority 0.99 × 3, 0.51 × 2 and minority 0.27 × 2, 0.16 × 3.", "The electrons with a U may settle in several states, and this is the lowest that a search found in this cell.", "The crystal comes out as a metal with its U, which suits insulators: a U favours moments, and an order of charges or orbitals that would open a gap can be missed."]}, "run_times": {"relaxation_and_ground_state": ["The learned potential PET-OMat, first guess at the structure, which DFT may not use (15 atoms): 9 s on 4 vCPUs (Intel Xeon).", "r²SCAN+U single point, 16 runs (15 atoms): from 5 s (36 k-points, spin-polarised, light settings) to 26 s (72 k-points, spin-polarised) on 4 vCPUs (AMD EPYC), summing to 4.0 min.", "r²SCAN+U single point, 11 runs (spin-polarised): from 9 s (15 atoms, 384 k-points, light settings) to 68 s (60 atoms, 96 k-points, light settings) on 16 vCPUs (AMD EPYC), summing to 3.8 min.", "r²SCAN+U search for the lowest filling of the orbitals, 2 runs (15 atoms, 18 k-points, spin-polarised, light settings): 6 to 17 s each on 4 vCPUs (AMD EPYC).", "r²SCAN+U relaxation, 5 runs (spin-polarised): from 20 s (15 atoms, 288 k-points, 7 steps) to 38 s (30 atoms, 144 k-points, 8 steps) on 16 vCPUs (AMD EPYC), summing to 2.4 min.", "r²SCAN+U single point with band energies (15 atoms, 486 k-points, bands at 131 k-points, spin-polarised): 30 s on 16 vCPUs (AMD EPYC).", "Together these used 2.1 vCPU-hours."]}}